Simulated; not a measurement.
{"material": "amorphous Al₀.₉In₀.₁O₁.₂₉N₀.₁₄ on GaN", "family": "amorphous insulators on GaN and silicon carbide", "design": {"channel": "GaN", "host": "Al", "guest": "In", "share": 0.1, "nitrogen": 0.1}, "what": "one periodic stack of amorphous Al₀.₉In₀.₁O₁.₂₉N₀.₁₄ and GaN(0001), with two interfaces", "formula": "Al49Ga120In5H18N128O78", "method": "Quenched from the melt with the learned potential PET-MAD, and partly relaxed in r²SCAN with the channel's inner planes held. The barriers use this stack's line-up, HSE06 edges for the channel, and dielectric-dependent PBE0 edges for the vibrating glass. The channel is two mirrored halves, whose backs are capped with hydrogen and face each other across a gap.", "check_against_measurements": {"summary": "Barriers for holes were compared with 18 photoemission values from three groups, mostly of simple oxides on GaN. A change of insulator within one group's values was 0.63 eV off, against 1.03 eV for predicting no change, but among the metal oxides alone it was hardly better than predicting no change. Barriers for electrons failed the same check (1.6 eV off, no better than no change), and oxynitrides, the interface's own dipole and the other properties are unchecked.", "properties": {"barrier for holes": {"bar": "missed, with an error in a change of 0.63 eV, where 0.5 was allowed and predicting no change gives 1.03", "least_change_taken_as_resolved": "0.65 eV"}}, "failed": {"barrier for electrons": "an error in a change of 1.63 eV, against a bar of 0.50 and 1.60 for predicting no change"}}, "known_limit": "Against 12 measured cases on GaN and SiC, ten of this method's conduction edges were within about 0.8 eV, as often high as low. MgO's was about 3 eV too low, and that of an oxide of Al and Ti 1.5 eV too high. So a change in the barrier for electrons between insulators was no better than predicting none.", "caveats": ["By our own rule, a cell is partly crystallised if its cations' strongest Bragg peak is over half a perfect crystal's. Glassy ones have 0.15 to 0.4 of it, and some lie between.", "The hybrid's gaps of these glasses can miss those of real films by about 2 eV either way. Silica's is 9.9 eV against a measured 8.9 (Afanas'ev and Stesmans, 2000), and MgO's barriers on GaN are 2.3 eV for holes and 0.1 for electrons, against a measured 1.2 and 2.8 (Supardan and colleagues, 2019)."], "against_photoemission": "This very pair wasn't compared. In the check's Al₂O₃ on GaN, the insulator's conduction edge over the channel's valence edge is 0.13 eV above the median of 3 series of measurements (whose values span 0.8 eV), and the barrier for holes is within 0.1 eV of the median of 2 series of measurements (whose values span 0.8 eV). Nitrogen moves the valence edge, and this design may miss by another amount.", "quench_ps": 13.8, "partly_crystallised": false, "strongest_bragg_peak_of_the_cations": 0.26, "barriers_ev": {"electrons": 1.161, "holes": 1.24}, "r2scan_gap_at_one_k_point_ev": 1.387, "largest_force_left_ev_angstrom": 0.087, "structure_from_learned_potential": {"lattice_angstrom": [[9.567, 5.524, 0.0], [-9.567, 5.524, 0.0], [0.0, 0.0, 46.957]], "sites_fractional": [["Ga", 0.0008, 0.5049, 0.5948], ["Ga", 0.1666, 0.8385, 0.5956], ["Ga", 0.9964, 0.0036, 0.5969], ["Ga", 0.1605, 0.3337, 0.595], ["Ga", 0.3286, 0.6683, 0.5965], ["Ga", 0.3278, 0.1665, 0.5987], ["Ga", 0.4921, 0.5037, 0.5965], ["Ga", 0.6688, 0.8397, 0.5972], ["Ga", 0.4972, 0.0088, 0.599], ["Ga", 0.6652, 0.3496, 0.6004], ["Ga", 0.8332, 0.6749, 0.5964], ["Ga", 0.8314, 0.168, 0.5965], ["N", 0.166, 0.6711, 0.5826], ["N", 0.3334, 0.0031, 0.5831], ["N", 0.1639, 0.1684, 0.5834], ["N", 0.3289, 0.5035, 0.5827], ["N", 0.4971, 0.839, 0.5854], ["N", 0.4957, 0.3369, 0.5848], ["N", 0.6632, 0.6691, 0.5838], ["N", 0.8315, 0.0037, 0.5821], ["N", 0.6642, 0.1769, 0.5863], ["N", 0.8326, 0.5065, 0.5839], ["N", 0.9998, 0.8376, 0.5831], ["N", 0.9944, 0.3361, 0.5824], ["Ga", 0.167, 0.6673, 0.5414], ["Ga", 0.334, 0.0007, 0.5421], ["Ga", 0.1666, 0.1663, 0.5422], ["Ga", 0.3331, 0.5005, 0.5415], ["Ga", 0.4999, 0.8346, 0.5429], ["Ga", 0.4995, 0.3333, 0.5429], ["Ga", 0.6662, 0.667, 0.5421], ["Ga", 0.8334, 0.0004, 0.5416], ["Ga", 0.6661, 0.1683, 0.5433], ["Ga", 0.8324, 0.5002, 0.5422], ["Ga", 0.9999, 0.8338, 0.5418], ["Ga", 0.9991, 0.3331, 0.5414], ["N", 0.0, 0.5, 0.5286], ["N", 0.1667, 0.8333, 0.5286], ["N", 0.0, 0.0, 0.5286], ["N", 0.1667, 0.3333, 0.5286], ["N", 0.3333, 0.6667, 0.5286], ["N", 0.3333, 0.1667, 0.5286], ["N", 0.5, 0.5, 0.5286], ["N", 0.6667, 0.8333, 0.5286], ["N", 0.5, 0.0, 0.5286], ["N", 0.6667, 0.3333, 0.5286], ["N", 0.8333, 0.6667, 0.5286], ["N", 0.8333, 0.1667, 0.5286], ["Ga", 0.0, 0.5, 0.4869], ["Ga", 0.1667, 0.8333, 0.4869], ["Ga", 0.0, 0.0, 0.4869], ["Ga", 0.1667, 0.3333, 0.4869], ["Ga", 0.3333, 0.6667, 0.4869], ["Ga", 0.3333, 0.1667, 0.4869], ["Ga", 0.5, 0.5, 0.4869], ["Ga", 0.6667, 0.8333, 0.4869], ["Ga", 0.5, 0.0, 0.4869], ["Ga", 0.6667, 0.3333, 0.4869], ["Ga", 0.8333, 0.6667, 0.4869], ["Ga", 0.8333, 0.1667, 0.4869], ["N", 0.1667, 0.6667, 0.4733], ["N", 0.3333, 1.0, 0.4733], ["N", 0.1667, 0.1667, 0.4733], ["N", 0.3333, 0.5, 0.4733], ["N", 0.5, 0.8333, 0.4733], ["N", 0.5, 0.3333, 0.4733], ["N", 0.6667, 0.6667, 0.4733], ["N", 0.8333, 1.0, 0.4733], ["N", 0.6667, 0.1667, 0.4733], ["N", 0.8333, 0.5, 0.4733], ["N", 0.0, 0.8333, 0.4733], ["N", 1.0, 0.3333, 0.4733], ["Ga", 0.1667, 0.6667, 0.4316], ["Ga", 0.3333, 1.0, 0.4316], ["Ga", 0.1667, 0.1667, 0.4316], ["Ga", 0.3333, 0.5, 0.4316], ["Ga", 0.5, 0.8333, 0.4316], ["Ga", 0.5, 0.3333, 0.4316], ["Ga", 0.6667, 0.6667, 0.4316], ["Ga", 0.8333, 1.0, 0.4316], ["Ga", 0.6667, 0.1667, 0.4316], ["Ga", 0.8333, 0.5, 0.4316], ["Ga", 0.0, 0.8333, 0.4316], ["Ga", 1.0, 0.3333, 0.4316], ["N", 0.0, 0.5, 0.418], ["N", 0.1667, 0.8333, 0.418], ["N", 0.0, 0.0, 0.418], ["N", 0.1667, 0.3333, 0.418], ["N", 0.3333, 0.6667, 0.418], ["N", 0.3333, 0.1667, 0.418], ["N", 0.5, 0.5, 0.418], ["N", 0.6667, 0.8333, 0.418], ["N", 0.5, 0.0, 0.418], ["N", 0.6667, 0.3333, 0.418], ["N", 0.8333, 0.6667, 0.418], ["N", 0.8333, 0.1667, 0.418], ["Ga", 0.0, 0.5, 0.3763], ["Ga", 0.1667, 0.8333, 0.3763], ["Ga", 0.0, 0.0, 0.3763], ["Ga", 0.1667, 0.3333, 0.3763], ["Ga", 0.3333, 0.6667, 0.3763], ["Ga", 0.3333, 0.1667, 0.3763], ["Ga", 0.5, 0.5, 0.3763], ["Ga", 0.6667, 0.8333, 0.3763], ["Ga", 0.5, 0.0, 0.3763], ["Ga", 0.6667, 0.3333, 0.3763], ["Ga", 0.8333, 0.6667, 0.3763], ["Ga", 0.8333, 0.1667, 0.3763], ["N", 0.1667, 0.6667, 0.3626], ["N", 0.3333, 1.0, 0.3626], ["N", 0.1667, 0.1667, 0.3626], ["N", 0.3333, 0.5, 0.3626], ["N", 0.5, 0.8333, 0.3626], ["N", 0.5, 0.3333, 0.3626], ["N", 0.6667, 0.6667, 0.3626], ["N", 0.8333, 1.0, 0.3626], ["N", 0.6667, 0.1667, 0.3626], ["N", 0.8333, 0.5, 0.3626], ["N", 0.0, 0.8333, 0.3626], ["N", 1.0, 0.3333, 0.3626], ["H", 0.3333, 1.0, 0.3409], ["H", 0.1667, 0.1667, 0.3409], ["H", 0.3333, 0.5, 0.3409], ["H", 0.5, 0.8333, 0.3409], ["H", 0.6667, 0.6667, 0.3409], ["H", 0.6667, 0.1667, 0.3409], ["H", 0.8333, 0.5, 0.3409], ["H", 0.0, 0.8333, 0.3409], ["H", 1.0, 0.3333, 0.3409], ["Ga", 0.0131, 0.4948, 0.0018], ["Ga", 0.1619, 0.8212, 0.0014], ["Ga", 0.0045, 0.9944, 0.999], ["Ga", 0.1648, 0.3268, 0.9951], ["Ga", 0.3367, 0.6664, 0.9995], ["Ga", 0.3373, 0.1651, 0.001], ["Ga", 0.5035, 0.4988, 0.0018], ["Ga", 0.6651, 0.8285, 0.9985], ["Ga", 0.5056, 0.9977, 0.9993], ["Ga", 0.6738, 0.3278, 0.0028], ["Ga", 0.8314, 0.6636, 0.9996], ["Ga", 0.8387, 0.163, 0.0029], ["N", 0.1732, 0.6653, 0.0158], ["N", 0.3337, 0.9942, 0.0114], ["N", 0.1688, 0.1637, 0.0125], ["N", 0.3321, 0.4944, 0.0111], ["N", 0.5028, 0.8326, 0.0138], ["N", 0.5047, 0.3306, 0.0143], ["N", 0.6685, 0.6645, 0.0144], ["N", 0.8362, 0.992, 0.0124], ["N", 0.6681, 0.1602, 0.0152], ["N", 0.8414, 0.4994, 0.012], ["N", 0.9984, 0.8279, 0.014], ["N", 0.0059, 0.3254, 0.0153], ["Ga", 0.1681, 0.6668, 0.0562], ["Ga", 0.3337, 0.999, 0.0547], ["Ga", 0.1663, 0.1671, 0.0546], ["Ga", 0.3316, 0.4986, 0.0542], ["Ga", 0.5005, 0.8332, 0.055], ["Ga", 0.5003, 0.3331, 0.0558], ["Ga", 0.6673, 0.6672, 0.0555], ["Ga", 0.8336, 0.9979, 0.0548], ["Ga", 0.6664, 0.1651, 0.0562], ["Ga", 0.8352, 0.501, 0.055], ["Ga", 0.9996, 0.833, 0.0554], ["Ga", 0.0017, 0.3324, 0.0559], ["N", 0.0, 0.5, 0.0689], ["N", 0.1667, 0.8333, 0.0689], ["N", 0.0, 0.0, 0.0689], ["N", 0.1667, 0.3333, 0.0689], ["N", 0.3333, 0.6667, 0.0689], ["N", 0.3333, 0.1667, 0.0689], ["N", 0.5, 0.5, 0.0689], ["N", 0.6667, 0.8333, 0.0689], ["N", 0.5, 0.0, 0.0689], ["N", 0.6667, 0.3333, 0.0689], ["N", 0.8333, 0.6667, 0.0689], ["N", 0.8333, 0.1667, 0.0689], ["Ga", 0.0, 0.5, 0.1106], ["Ga", 0.1667, 0.8333, 0.1106], ["Ga", 0.0, 0.0, 0.1106], ["Ga", 0.1667, 0.3333, 0.1106], ["Ga", 0.3333, 0.6667, 0.1106], ["Ga", 0.3333, 0.1667, 0.1106], ["Ga", 0.5, 0.5, 0.1106], ["Ga", 0.6667, 0.8333, 0.1106], ["Ga", 0.5, 0.0, 0.1106], ["Ga", 0.6667, 0.3333, 0.1106], ["Ga", 0.8333, 0.6667, 0.1106], ["Ga", 0.8333, 0.1667, 0.1106], ["N", 0.1667, 0.6667, 0.1243], ["N", 0.3333, 1.0, 0.1243], ["N", 0.1667, 0.1667, 0.1243], ["N", 0.3333, 0.5, 0.1243], ["N", 0.5, 0.8333, 0.1243], ["N", 0.5, 0.3333, 0.1243], ["N", 0.6667, 0.6667, 0.1243], ["N", 0.8333, 1.0, 0.1243], ["N", 0.6667, 0.1667, 0.1243], ["N", 0.8333, 0.5, 0.1243], ["N", 0.0, 0.8333, 0.1243], ["N", 1.0, 0.3333, 0.1243], ["Ga", 0.1667, 0.6667, 0.1659], ["Ga", 0.3333, 1.0, 0.1659], ["Ga", 0.1667, 0.1667, 0.1659], ["Ga", 0.3333, 0.5, 0.1659], ["Ga", 0.5, 0.8333, 0.1659], ["Ga", 0.5, 0.3333, 0.1659], ["Ga", 0.6667, 0.6667, 0.1659], ["Ga", 0.8333, 1.0, 0.1659], ["Ga", 0.6667, 0.1667, 0.1659], ["Ga", 0.8333, 0.5, 0.1659], ["Ga", 0.0, 0.8333, 0.1659], ["Ga", 1.0, 0.3333, 0.1659], ["N", 0.0, 0.5, 0.1796], ["N", 0.1667, 0.8333, 0.1796], ["N", 0.0, 0.0, 0.1796], ["N", 0.1667, 0.3333, 0.1796], ["N", 0.3333, 0.6667, 0.1796], ["N", 0.3333, 0.1667, 0.1796], ["N", 0.5, 0.5, 0.1796], ["N", 0.6667, 0.8333, 0.1796], ["N", 0.5, 0.0, 0.1796], ["N", 0.6667, 0.3333, 0.1796], ["N", 0.8333, 0.6667, 0.1796], ["N", 0.8333, 0.1667, 0.1796], ["Ga", 0.0, 0.5, 0.2212], ["Ga", 0.1667, 0.8333, 0.2212], ["Ga", 0.0, 0.0, 0.2212], ["Ga", 0.1667, 0.3333, 0.2212], ["Ga", 0.3333, 0.6667, 0.2212], ["Ga", 0.3333, 0.1667, 0.2212], ["Ga", 0.5, 0.5, 0.2212], ["Ga", 0.6667, 0.8333, 0.2212], ["Ga", 0.5, 0.0, 0.2212], ["Ga", 0.6667, 0.3333, 0.2212], ["Ga", 0.8333, 0.6667, 0.2212], ["Ga", 0.8333, 0.1667, 0.2212], ["N", 0.1667, 0.6667, 0.2349], ["N", 0.3333, 1.0, 0.2349], ["N", 0.1667, 0.1667, 0.2349], ["N", 0.3333, 0.5, 0.2349], ["N", 0.5, 0.8333, 0.2349], ["N", 0.5, 0.3333, 0.2349], ["N", 0.6667, 0.6667, 0.2349], ["N", 0.8333, 1.0, 0.2349], ["N", 0.6667, 0.1667, 0.2349], ["N", 0.8333, 0.5, 0.2349], ["N", 0.0, 0.8333, 0.2349], ["N", 1.0, 0.3333, 0.2349], ["H", 0.3333, 1.0, 0.2566], ["H", 0.1667, 0.1667, 0.2566], ["H", 0.3333, 0.5, 0.2566], ["H", 0.5, 0.8333, 0.2566], ["H", 0.6667, 0.6667, 0.2566], ["H", 0.6667, 0.1667, 0.2566], ["H", 0.8333, 0.5, 0.2566], ["H", 0.0, 0.8333, 0.2566], ["H", 1.0, 0.3333, 0.2566], ["O", 0.3937, 0.8191, 0.7426], ["Al", 0.1361, 0.4966, 0.7391], ["O", 0.1283, 0.7025, 0.8724], ["O", 0.31, 0.2695, 0.895], ["Al", 0.2133, 0.3402, 0.8758], ["Al", 0.5252, 0.3363, 0.951], ["Al", 0.2527, 0.7246, 0.8469], ["N", 0.6703, 0.5452, 0.7686], ["N", 0.4826, 0.425, 0.7269], ["Al", 0.0497, 0.9867, 0.7057], ["O", 0.8181, 0.6936, 0.9589], ["Al", 0.4469, 0.8569, 0.9379], ["O", 0.7045, 0.9662, 0.6837], ["O", 0.3251, 0.3902, 0.6829], ["O", 0.1332, 0.9501, 0.6775], ["O", 0.0149, 0.5237, 0.6349], ["Al", 0.6161, 0.1973, 0.8023], ["Al", 0.4243, 0.6209, 0.8152], ["O", 0.5577, 0.4154, 0.8665], ["Al", 0.8118, 0.6617, 0.793], ["Al", 0.2696, 0.2463, 0.8074], ["Al", 0.3398, 0.1256, 0.8887], ["O", 0.3429, 0.7144, 0.9612], ["O", 0.1741, 0.5732, 0.7741], ["O", 0.0454, 0.2976, 0.8914], ["Al", 0.8349, 0.4515, 0.8375], ["Al", 0.161, 0.6839, 0.6545], ["Al", 0.8667, 0.2637, 0.8805], ["O", 0.983, 0.6564, 0.6751], ["O", 0.1447, 0.2595, 0.9554], ["N", 0.4439, 0.8552, 0.8539], ["O", 0.5405, 0.0141, 0.9586], ["Al", 0.4644, 0.4297, 0.7689], ["Al", 0.3745, 0.686, 0.765], ["Al", 0.1781, 0.8566, 0.8965], ["O", 0.3544, 0.5086, 0.8868], ["O", 0.9662, 0.9716, 0.6349], ["O", 0.0814, 0.3202, 0.7328], ["O", 0.2659, 0.5858, 0.8324], ["Al", 0.9745, 0.8373, 0.6563], ["O", 0.6002, 0.6355, 0.9086], ["O", 0.4147, 0.5561, 0.7801], ["O", 0.3052, 0.6529, 0.6371], ["N", 0.4777, 0.7038, 0.6909], ["Al", 0.6882, 0.8008, 0.6958], ["O", 0.9925, 0.1743, 0.6773], ["O", 0.9343, 0.6138, 0.7763], ["Al", 0.6483, 0.6629, 0.9449], ["Al", 0.5898, 0.4701, 0.8313], ["Al", 0.9892, 0.313, 0.6563], ["O", 0.4298, 0.1559, 0.6868], ["In", 0.6202, 0.2152, 0.6644], ["In", 0.5106, 0.7165, 0.8775], ["O", 0.9982, 0.7483, 0.9102], ["In", 0.0112, 0.3311, 0.9359], ["Al", 0.4963, 0.9274, 0.817], ["Al", 0.6725, 0.5696, 0.7269], ["O", 0.4819, 0.5257, 0.6364], ["Al", 0.9807, 0.5856, 0.8938], ["O", 0.2798, 0.8146, 0.9211], ["Al", 0.796, 0.0867, 0.8362], ["O", 0.538, 0.4955, 0.9628], ["O", 0.4325, 0.0488, 0.8105], ["O", 0.8809, 0.885, 0.6834], ["O", 0.9964, 0.5087, 0.8201], ["Al", 0.5495, 0.0029, 0.8809], ["O", 0.3556, 0.1973, 0.9607], ["O", 0.2754, 0.2733, 0.7692], ["O", 0.9796, 0.0292, 0.7378], ["O", 0.7198, 0.7574, 0.7312], ["O", 0.574, 0.3862, 0.9167], ["O", 0.1941, 0.7915, 0.8162], ["Al", 0.984, 0.6604, 0.7138], ["O", 0.1629, 0.8291, 0.6353], ["O", 0.2465, 0.9792, 0.8638], ["O", 0.8249, 0.682, 0.6369], ["O", 0.8117, 0.5232, 0.7242], ["O", 0.6518, 0.2965, 0.9633], ["O", 0.4597, 0.3575, 0.8055], ["O", 0.9004, 0.2684, 0.8415], ["O", 0.4885, 0.0177, 0.6411], ["O", 0.1151, 0.6205, 0.7206], ["Al", 0.189, 0.1269, 0.9427], ["O", 0.1695, 0.0519, 0.8107], ["O", 0.1014, 0.4913, 0.9686], ["Al", 0.1716, 0.656, 0.9456], ["O", 0.5486, 0.6169, 0.8368], ["O", 0.6818, 0.8649, 0.6354], ["O", 0.8562, 0.1652, 0.6349], ["N", 0.2133, 0.3066, 0.8377], ["O", 0.3191, 0.1349, 0.6359], ["O", 0.4559, 0.78, 0.7973], ["O", 0.6616, 0.6113, 0.6868], ["Al", 0.8673, 0.4937, 0.6563], ["Al", 0.2978, 0.49, 0.6531], ["Al", 0.3347, 0.7353, 0.7105], ["O", 0.6641, 0.3227, 0.8286], ["O", 0.0453, 0.9739, 0.9596], ["Al", 0.9905, 0.7999, 0.9457], ["O", 0.871, 0.9855, 0.8328], ["O", 0.8428, 0.1894, 0.9649], ["O", 0.5461, 0.8821, 0.9074], ["Al", 0.986, 0.0114, 0.8064], ["N", 0.6816, 0.4078, 0.6413], ["O", 0.7014, 0.288, 0.7714], ["Al", 0.3773, 0.2699, 0.703], ["O", 0.8431, 0.3368, 0.6724], ["O", 0.1952, 0.1734, 0.712], ["O", 0.097, 0.7486, 0.9646], ["In", 0.512, 0.8509, 0.659], ["In", 0.0883, 0.3768, 0.8205], ["O", 0.7982, 0.2416, 0.9164], ["O", 0.2088, 0.0216, 0.9153], ["Al", 0.0846, 0.6388, 0.7947], ["Al", 0.6964, 0.1743, 0.947], ["Al", 0.4806, 0.4539, 0.8959], ["Al", 0.1025, 0.195, 0.754], ["Al", 0.259, 0.9728, 0.8255], ["O", 0.6673, 0.0673, 0.8112], ["O", 0.1546, 0.3559, 0.633], ["O", 0.7268, 0.0828, 0.8704], ["Al", 0.8849, 0.8545, 0.7479], ["O", 0.3136, 0.5657, 0.7306], ["O", 0.6281, 0.7935, 0.9607], ["O", 0.0237, 0.168, 0.7881], ["O", 0.1402, 0.4499, 0.6784], ["O", 0.7826, 0.5838, 0.8266], ["Al", 0.1346, 0.2953, 0.6972], ["O", 0.295, 0.8091, 0.6793], ["Al", 0.6387, 0.3322, 0.886], ["N", 0.835, 0.4304, 0.8768], ["O", 0.057, 0.5351, 0.92], ["O", 0.8974, 0.8458, 0.7854], ["Al", 0.7741, 0.4583, 0.7611], ["Al", 0.4253, 0.5362, 0.7075], ["Al", 0.8497, 0.0171, 0.6577], ["O", 0.9992, 0.8184, 0.7266], ["Al", 0.2961, 0.0038, 0.6598], ["Al", 0.6468, 0.557, 0.6512], ["N", 0.5129, 0.1428, 0.8892]]}, "structure_after_r2scan": {"lattice_angstrom": [[9.567, 5.524, 0.0], [-9.567, 5.524, 0.0], [0.0, 0.0, 46.957]], "sites_fractional": [["Ga", 0.0008, 0.5045, 0.595], ["Ga", 0.1628, 0.8372, 0.5946], ["Ga", 0.9971, 0.0042, 0.5967], ["Ga", 0.1633, 0.3364, 0.5971], ["Ga", 0.3263, 0.668, 0.5964], ["Ga", 0.3321, 0.1644, 0.6002], ["Ga", 0.4921, 0.5047, 0.5972], ["Ga", 0.6702, 0.8391, 0.5967], ["Ga", 0.4992, 0.0069, 0.6002], ["Ga", 0.6661, 0.3518, 0.6005], ["Ga", 0.834, 0.6757, 0.597], ["Ga", 0.8329, 0.1679, 0.597], ["N", 0.1644, 0.6711, 0.5821], ["N", 0.3342, 0.0008, 0.5837], ["N", 0.1683, 0.1702, 0.585], ["N", 0.3288, 0.5039, 0.583], ["N", 0.4981, 0.8381, 0.5856], ["N", 0.4955, 0.3369, 0.5853], ["N", 0.6643, 0.6688, 0.5836], ["N", 0.8328, 0.0046, 0.582], ["N", 0.6653, 0.177, 0.587], ["N", 0.8334, 0.5075, 0.5839], ["N", 0.9975, 0.8383, 0.5825], ["N", 0.9966, 0.336, 0.583], ["Ga", 0.1666, 0.6672, 0.5413], ["Ga", 0.3344, 0.0007, 0.5424], ["Ga", 0.1676, 0.1671, 0.543], ["Ga", 0.3329, 0.5003, 0.5419], ["Ga", 0.4998, 0.8346, 0.543], ["Ga", 0.4992, 0.3333, 0.5433], ["Ga", 0.6664, 0.6668, 0.5422], ["Ga", 0.8336, 0.0006, 0.5415], ["Ga", 0.6662, 0.1684, 0.5436], ["Ga", 0.8326, 0.5006, 0.5423], ["Ga", 0.9991, 0.8337, 0.5415], ["Ga", 0.9996, 0.3332, 0.5419], ["N", 0.0, 0.5, 0.5286], ["N", 0.1667, 0.8333, 0.5286], ["N", 0.0, 0.0, 0.5286], ["N", 0.1667, 0.3333, 0.5286], ["N", 0.3333, 0.6667, 0.5286], ["N", 0.3333, 0.1667, 0.5286], ["N", 0.5, 0.5, 0.5286], ["N", 0.6667, 0.8333, 0.5286], ["N", 0.5, 0.0, 0.5286], ["N", 0.6667, 0.3333, 0.5286], ["N", 0.8333, 0.6667, 0.5286], ["N", 0.8333, 0.1667, 0.5286], ["Ga", 0.0, 0.5, 0.4869], ["Ga", 0.1667, 0.8333, 0.4869], ["Ga", 0.0, 0.0, 0.4869], ["Ga", 0.1667, 0.3333, 0.4869], ["Ga", 0.3333, 0.6667, 0.4869], ["Ga", 0.3333, 0.1667, 0.4869], ["Ga", 0.5, 0.5, 0.4869], ["Ga", 0.6667, 0.8333, 0.4869], ["Ga", 0.5, 0.0, 0.4869], ["Ga", 0.6667, 0.3333, 0.4869], ["Ga", 0.8333, 0.6667, 0.4869], ["Ga", 0.8333, 0.1667, 0.4869], ["N", 0.1667, 0.6667, 0.4733], ["N", 0.3333, 1.0, 0.4733], ["N", 0.1667, 0.1667, 0.4733], ["N", 0.3333, 0.5, 0.4733], ["N", 0.5, 0.8333, 0.4733], ["N", 0.5, 0.3333, 0.4733], ["N", 0.6667, 0.6667, 0.4733], ["N", 0.8333, 1.0, 0.4733], ["N", 0.6667, 0.1667, 0.4733], ["N", 0.8333, 0.5, 0.4733], ["N", 0.0, 0.8333, 0.4733], ["N", 1.0, 0.3333, 0.4733], ["Ga", 0.1667, 0.6667, 0.4316], ["Ga", 0.3333, 1.0, 0.4316], ["Ga", 0.1667, 0.1667, 0.4316], ["Ga", 0.3333, 0.5, 0.4316], ["Ga", 0.5, 0.8333, 0.4316], ["Ga", 0.5, 0.3333, 0.4316], ["Ga", 0.6667, 0.6667, 0.4316], ["Ga", 0.8333, 1.0, 0.4316], ["Ga", 0.6667, 0.1667, 0.4316], ["Ga", 0.8333, 0.5, 0.4316], ["Ga", 0.0, 0.8333, 0.4316], ["Ga", 1.0, 0.3333, 0.4316], ["N", 0.0, 0.5, 0.418], ["N", 0.1667, 0.8333, 0.418], ["N", 0.0, 0.0, 0.418], ["N", 0.1667, 0.3333, 0.418], ["N", 0.3333, 0.6667, 0.418], ["N", 0.3333, 0.1667, 0.418], ["N", 0.5, 0.5, 0.418], ["N", 0.6667, 0.8333, 0.418], ["N", 0.5, 0.0, 0.418], ["N", 0.6667, 0.3333, 0.418], ["N", 0.8333, 0.6667, 0.418], ["N", 0.8333, 0.1667, 0.418], ["Ga", 0.0, 0.5, 0.3763], ["Ga", 0.1667, 0.8333, 0.3763], ["Ga", 0.0, 0.0, 0.3763], ["Ga", 0.1667, 0.3333, 0.3763], ["Ga", 0.3333, 0.6667, 0.3763], ["Ga", 0.3333, 0.1667, 0.3763], ["Ga", 0.5, 0.5, 0.3763], ["Ga", 0.6667, 0.8333, 0.3763], ["Ga", 0.5, 0.0, 0.3763], ["Ga", 0.6667, 0.3333, 0.3763], ["Ga", 0.8333, 0.6667, 0.3763], ["Ga", 0.8333, 0.1667, 0.3763], ["N", 0.1667, 0.6667, 0.3626], ["N", 0.3333, 1.0, 0.3626], ["N", 0.1667, 0.1667, 0.3626], ["N", 0.3333, 0.5, 0.3626], ["N", 0.5, 0.8333, 0.3626], ["N", 0.5, 0.3333, 0.3626], ["N", 0.6667, 0.6667, 0.3626], ["N", 0.8333, 1.0, 0.3626], ["N", 0.6667, 0.1667, 0.3626], ["N", 0.8333, 0.5, 0.3626], ["N", 0.0, 0.8333, 0.3626], ["N", 1.0, 0.3333, 0.3626], ["H", 0.3333, 1.0, 0.3409], ["H", 0.1667, 0.1667, 0.3409], ["H", 0.3333, 0.5, 0.3409], ["H", 0.5, 0.8333, 0.3409], ["H", 0.6667, 0.6667, 0.3409], ["H", 0.6667, 0.1667, 0.3409], ["H", 0.8333, 0.5, 0.3409], ["H", 0.0, 0.8333, 0.3409], ["H", 1.0, 0.3333, 0.3409], ["Ga", 0.0111, 0.4945, 0.0023], ["Ga", 0.1615, 0.8219, 0.0011], ["Ga", 0.0048, 0.9969, 0.9983], ["Ga", 0.1633, 0.3273, 0.9953], ["Ga", 0.3349, 0.6656, 0.0], ["Ga", 0.3342, 0.1649, 0.0002], ["Ga", 0.5046, 0.5, 0.0013], ["Ga", 0.6645, 0.8286, 0.9988], ["Ga", 0.5033, 0.9962, 0.9995], ["Ga", 0.672, 0.3273, 0.0026], ["Ga", 0.8346, 0.6676, 0.9988], ["Ga", 0.837, 0.1627, 0.0035], ["N", 0.1719, 0.6658, 0.016], ["N", 0.333, 0.9952, 0.0115], ["N", 0.1682, 0.1646, 0.0128], ["N", 0.3326, 0.4945, 0.0112], ["N", 0.5019, 0.832, 0.0141], ["N", 0.5032, 0.3303, 0.0139], ["N", 0.6698, 0.6649, 0.0143], ["N", 0.8358, 0.9922, 0.0126], ["N", 0.666, 0.1597, 0.0154], ["N", 0.8398, 0.5002, 0.0118], ["N", 0.9996, 0.8306, 0.0139], ["N", 0.0046, 0.3255, 0.0157], ["Ga", 0.168, 0.6671, 0.0562], ["Ga", 0.3335, 0.9992, 0.0545], ["Ga", 0.1661, 0.167, 0.0544], ["Ga", 0.3317, 0.4984, 0.0541], ["Ga", 0.5004, 0.8333, 0.0551], ["Ga", 0.4999, 0.333, 0.0555], ["Ga", 0.6675, 0.6672, 0.0553], ["Ga", 0.8338, 0.9977, 0.0547], ["Ga", 0.666, 0.1651, 0.0562], ["Ga", 0.8349, 0.5014, 0.0548], ["Ga", 0.9996, 0.8334, 0.0551], ["Ga", 0.0017, 0.3324, 0.056], ["N", 0.0, 0.5, 0.0689], ["N", 0.1667, 0.8333, 0.0689], ["N", 0.0, 0.0, 0.0689], ["N", 0.1667, 0.3333, 0.0689], ["N", 0.3333, 0.6667, 0.0689], ["N", 0.3333, 0.1667, 0.0689], ["N", 0.5, 0.5, 0.0689], ["N", 0.6667, 0.8333, 0.0689], ["N", 0.5, 0.0, 0.0689], ["N", 0.6667, 0.3333, 0.0689], ["N", 0.8333, 0.6667, 0.0689], ["N", 0.8333, 0.1667, 0.0689], ["Ga", 0.0, 0.5, 0.1106], ["Ga", 0.1667, 0.8333, 0.1106], ["Ga", 0.0, 0.0, 0.1106], ["Ga", 0.1667, 0.3333, 0.1106], ["Ga", 0.3333, 0.6667, 0.1106], ["Ga", 0.3333, 0.1667, 0.1106], ["Ga", 0.5, 0.5, 0.1106], ["Ga", 0.6667, 0.8333, 0.1106], ["Ga", 0.5, 0.0, 0.1106], ["Ga", 0.6667, 0.3333, 0.1106], ["Ga", 0.8333, 0.6667, 0.1106], ["Ga", 0.8333, 0.1667, 0.1106], ["N", 0.1667, 0.6667, 0.1243], ["N", 0.3333, 1.0, 0.1243], ["N", 0.1667, 0.1667, 0.1243], ["N", 0.3333, 0.5, 0.1243], ["N", 0.5, 0.8333, 0.1243], ["N", 0.5, 0.3333, 0.1243], ["N", 0.6667, 0.6667, 0.1243], ["N", 0.8333, 1.0, 0.1243], ["N", 0.6667, 0.1667, 0.1243], ["N", 0.8333, 0.5, 0.1243], ["N", 0.0, 0.8333, 0.1243], ["N", 1.0, 0.3333, 0.1243], ["Ga", 0.1667, 0.6667, 0.1659], ["Ga", 0.3333, 1.0, 0.1659], ["Ga", 0.1667, 0.1667, 0.1659], ["Ga", 0.3333, 0.5, 0.1659], ["Ga", 0.5, 0.8333, 0.1659], ["Ga", 0.5, 0.3333, 0.1659], ["Ga", 0.6667, 0.6667, 0.1659], ["Ga", 0.8333, 1.0, 0.1659], ["Ga", 0.6667, 0.1667, 0.1659], ["Ga", 0.8333, 0.5, 0.1659], ["Ga", 0.0, 0.8333, 0.1659], ["Ga", 1.0, 0.3333, 0.1659], ["N", 0.0, 0.5, 0.1796], ["N", 0.1667, 0.8333, 0.1796], ["N", 0.0, 0.0, 0.1796], ["N", 0.1667, 0.3333, 0.1796], ["N", 0.3333, 0.6667, 0.1796], ["N", 0.3333, 0.1667, 0.1796], ["N", 0.5, 0.5, 0.1796], ["N", 0.6667, 0.8333, 0.1796], ["N", 0.5, 0.0, 0.1796], ["N", 0.6667, 0.3333, 0.1796], ["N", 0.8333, 0.6667, 0.1796], ["N", 0.8333, 0.1667, 0.1796], ["Ga", 0.0, 0.5, 0.2212], ["Ga", 0.1667, 0.8333, 0.2212], ["Ga", 0.0, 0.0, 0.2212], ["Ga", 0.1667, 0.3333, 0.2212], ["Ga", 0.3333, 0.6667, 0.2212], ["Ga", 0.3333, 0.1667, 0.2212], ["Ga", 0.5, 0.5, 0.2212], ["Ga", 0.6667, 0.8333, 0.2212], ["Ga", 0.5, 0.0, 0.2212], ["Ga", 0.6667, 0.3333, 0.2212], ["Ga", 0.8333, 0.6667, 0.2212], ["Ga", 0.8333, 0.1667, 0.2212], ["N", 0.1667, 0.6667, 0.2349], ["N", 0.3333, 1.0, 0.2349], ["N", 0.1667, 0.1667, 0.2349], ["N", 0.3333, 0.5, 0.2349], ["N", 0.5, 0.8333, 0.2349], ["N", 0.5, 0.3333, 0.2349], ["N", 0.6667, 0.6667, 0.2349], ["N", 0.8333, 1.0, 0.2349], ["N", 0.6667, 0.1667, 0.2349], ["N", 0.8333, 0.5, 0.2349], ["N", 0.0, 0.8333, 0.2349], ["N", 1.0, 0.3333, 0.2349], ["H", 0.3333, 1.0, 0.2566], ["H", 0.1667, 0.1667, 0.2566], ["H", 0.3333, 0.5, 0.2566], ["H", 0.5, 0.8333, 0.2566], ["H", 0.6667, 0.6667, 0.2566], ["H", 0.6667, 0.1667, 0.2566], ["H", 0.8333, 0.5, 0.2566], ["H", 0.0, 0.8333, 0.2566], ["H", 1.0, 0.3333, 0.2566], ["O", 0.3989, 0.8069, 0.7393], ["Al", 0.1409, 0.487, 0.7381], ["O", 0.1151, 0.6789, 0.8725], ["O", 0.2601, 0.2206, 0.9026], ["Al", 0.2057, 0.3203, 0.8797], ["Al", 0.5223, 0.3345, 0.951], ["Al", 0.2413, 0.7072, 0.8473], ["N", 0.6685, 0.535, 0.7704], ["N", 0.4859, 0.4217, 0.7278], ["Al", 0.0629, 0.9818, 0.7074], ["O", 0.8289, 0.7054, 0.9587], ["Al", 0.4403, 0.8477, 0.9382], ["O", 0.7061, 0.9368, 0.6851], ["O", 0.3216, 0.378, 0.6838], ["O", 0.1457, 0.9572, 0.6779], ["O", 0.0125, 0.5252, 0.6347], ["Al", 0.6084, 0.1837, 0.8038], ["Al", 0.42, 0.617, 0.8154], ["O", 0.5448, 0.4025, 0.8669], ["Al", 0.8102, 0.6499, 0.7949], ["Al", 0.2698, 0.2374, 0.81], ["Al", 0.318, 0.098, 0.8919], ["O", 0.338, 0.7087, 0.9619], ["O", 0.1722, 0.567, 0.773], ["O", 0.0372, 0.2887, 0.8927], ["Al", 0.8273, 0.4333, 0.8383], ["Al", 0.1553, 0.691, 0.6526], ["Al", 0.8573, 0.2503, 0.8815], ["O", 0.9841, 0.6504, 0.6761], ["O", 0.1428, 0.2636, 0.9561], ["N", 0.4325, 0.8402, 0.8545], ["O", 0.533, 0.0067, 0.9589], ["Al", 0.4613, 0.422, 0.7701], ["Al", 0.3733, 0.6763, 0.7636], ["Al", 0.1662, 0.8314, 0.8963], ["O", 0.356, 0.4887, 0.8903], ["O", 0.975, 0.9752, 0.635], ["O", 0.0774, 0.3074, 0.7341], ["O", 0.2596, 0.5713, 0.8329], ["Al", 0.9944, 0.8436, 0.6545], ["O", 0.6147, 0.6448, 0.9084], ["O", 0.419, 0.5525, 0.7813], ["O", 0.291, 0.6579, 0.6359], ["N", 0.4087, 0.6582, 0.6845], ["Al", 0.7312, 0.802, 0.6973], ["O", 0.9887, 0.161, 0.6784], ["O", 0.9305, 0.6019, 0.7777], ["Al", 0.6591, 0.6702, 0.9452], ["Al", 0.5821, 0.4678, 0.8326], ["Al", 0.9867, 0.3034, 0.658], ["O", 0.4365, 0.1538, 0.6893], ["In", 0.6143, 0.2159, 0.6624], ["In", 0.4995, 0.7068, 0.8783], ["O", 0.9867, 0.7312, 0.9099], ["In", 0.0031, 0.3244, 0.9369], ["Al", 0.4862, 0.915, 0.8176], ["Al", 0.6718, 0.5624, 0.73], ["O", 0.4888, 0.5344, 0.6363], ["Al", 0.9657, 0.5679, 0.8947], ["O", 0.2742, 0.7937, 0.9198], ["Al", 0.7855, 0.0721, 0.8373], ["O", 0.5463, 0.4993, 0.9624], ["O", 0.423, 0.0365, 0.8118], ["O", 0.9024, 0.8794, 0.6842], ["O", 0.9892, 0.4898, 0.8204], ["Al", 0.5377, 0.9906, 0.8817], ["O", 0.3517, 0.1989, 0.9602], ["O", 0.2725, 0.2664, 0.7716], ["O", 0.987, 0.0198, 0.74], ["O", 0.7374, 0.7528, 0.733], ["O", 0.5687, 0.3772, 0.9163], ["O", 0.1844, 0.7764, 0.8171], ["Al", 0.9873, 0.6535, 0.7142], ["O", 0.1321, 0.8193, 0.6339], ["O", 0.2311, 0.9588, 0.8652], ["O", 0.8279, 0.6871, 0.6375], ["O", 0.8139, 0.5204, 0.7255], ["O", 0.646, 0.291, 0.9633], ["O", 0.458, 0.3511, 0.8072], ["O", 0.8933, 0.2527, 0.8428], ["O", 0.5083, 0.0113, 0.6423], ["O", 0.1235, 0.6174, 0.7196], ["Al", 0.189, 0.1351, 0.9397], ["O", 0.1651, 0.0419, 0.8122], ["O", 0.0965, 0.4894, 0.9693], ["Al", 0.1654, 0.6484, 0.9459], ["O", 0.542, 0.6128, 0.8383], ["O", 0.6918, 0.8659, 0.635], ["O", 0.8613, 0.1594, 0.6353], ["N", 0.21, 0.2885, 0.8414], ["O", 0.3519, 0.1295, 0.6369], ["O", 0.4435, 0.7712, 0.7968], ["O", 0.6492, 0.6168, 0.6875], ["Al", 0.8675, 0.4892, 0.6567], ["Al", 0.2911, 0.5045, 0.6576], ["Al", 0.3157, 0.7294, 0.7078], ["O", 0.6561, 0.2999, 0.8317], ["O", 0.045, 0.9838, 0.9592], ["Al", 0.0052, 0.8155, 0.9437], ["O", 0.8619, 0.9718, 0.834], ["O", 0.8357, 0.1858, 0.9657], ["O", 0.5397, 0.8713, 0.9079], ["Al", 0.983, 0.0028, 0.8086], ["N", 0.6831, 0.4128, 0.6417], ["O", 0.6955, 0.2785, 0.7735], ["Al", 0.3795, 0.2675, 0.7041], ["O", 0.8382, 0.3287, 0.6716], ["O", 0.1991, 0.1665, 0.714], ["O", 0.1013, 0.7538, 0.964], ["In", 0.5196, 0.8358, 0.6594], ["In", 0.084, 0.3574, 0.8235], ["O", 0.7879, 0.2267, 0.9168], ["O", 0.1921, 0.9833, 0.9187], ["Al", 0.0802, 0.6216, 0.7954], ["Al", 0.6881, 0.1664, 0.9474], ["Al", 0.5041, 0.4698, 0.8969], ["Al", 0.101, 0.188, 0.7562], ["Al", 0.2495, 0.9578, 0.8268], ["O", 0.6579, 0.0519, 0.8118], ["O", 0.1572, 0.3649, 0.635], ["O", 0.7141, 0.0698, 0.8709], ["Al", 0.9016, 0.8471, 0.7504], ["O", 0.3182, 0.5483, 0.7328], ["O", 0.6275, 0.7929, 0.9611], ["O", 0.0191, 0.1595, 0.7903], ["O", 0.1264, 0.4312, 0.6817], ["O", 0.7733, 0.5669, 0.828], ["Al", 0.133, 0.2819, 0.6983], ["O", 0.2895, 0.8248, 0.6778], ["Al", 0.6242, 0.3123, 0.8846], ["N", 0.8227, 0.4134, 0.8776], ["O", 0.0458, 0.5243, 0.9211], ["O", 0.901, 0.8349, 0.7879], ["Al", 0.7719, 0.4478, 0.7624], ["Al", 0.4255, 0.5299, 0.7069], ["Al", 0.8538, 0.0109, 0.6568], ["O", 0.0154, 0.8143, 0.7284], ["Al", 0.3121, 0.0051, 0.6647], ["Al", 0.6497, 0.564, 0.651], ["N", 0.4955, 0.1265, 0.8907]]}, "definitions": "The barrier for holes is the channel's valence edge less the insulator's, and that for electrons is the insulator's conduction edge less the channel's. By our own rule, the glass's valence edge passes over one filled level for every 20 anions, which in oxides usually puts it 0.2 to 0.7 eV under the highest, and with nitrogen can put it further. Its conduction edge passes over up to as many empty levels that are spread over fewer than ten atoms.", "run_times": ["r²SCAN and HSE06 on the channel's crystal (4 atoms): 11 s on 16 vCPUs (Intel Xeon).", "melt, quench and vibrations of the glass with PET-MAD, 6 runs (124 atoms): 2,678 to 4,357 s each on 4 vCPUs (AMD EPYC).", "r²SCAN relaxation of the glass in the DFT code, 6 runs (124 atoms): 111 to 224 s each on 16 vCPUs (AMD EPYC, Intel Xeon).", "levels of the glass in the DFT code, once with HSE06 and twice with dielectric-dependent PBE0, 6 runs (124 atoms): 157 to 560 s each on 16 vCPUs (AMD EPYC, Intel Xeon).", "melt and quench of the insulator on the channel with PET-MAD, 10 runs (308 atoms): 1,032 to 2,370 s each on 16 vCPUs (AMD EPYC, Intel Xeon).", "r²SCAN relaxation of the stack in the DFT code, 10 runs (398 atoms): 231 to 780 s each on 16 vCPUs (AMD EPYC, Intel Xeon)."]}